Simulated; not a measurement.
{"formula": "Nb3W2Mo4", "space_group": "P-3m1", "property": "optical response and colour of a metal", "method": {"name": "r²SCAN", "program": "dft", "known_error": "In our tests on 21 metals, its reflectance near 633 nm missed the measured one by 4 percentage points in the median, but by 19 to 28 in copper, TiN and AuAl₂, and in an earlier test by 38 in VN."}, "notes": ["The spectrum is that of independent particles, without local fields or spin–orbit coupling. The free electrons' damping isn't calculated, but taken as 0.1 eV. The transitions between bands are smeared by 0.1 eV, and their lifetimes, which would smooth peaks and dips, are left out.", "A reflectance is a flat surface's at normal incidence, and the colour is that of its mirror reflection in daylight. They and ε are means over polarisations. The film is free-standing and has that mean ε, and the sunlight is AM1.5G. The sphere is far smaller than the wavelength, and a value for a range is a mean over photon energy.", "The lowest plasmon is taken as the first energy at which ε₁ rises through zero with an ε₂ under 2, or under 5 if that zero is sharp. The strongest peak of energy loss can lie far higher. Over 8 eV ε₁ often grazes zero, so the plasmon can be many eV wide, and another zero could have counted. Its energy hasn't been tested against measurement."], "structure": {"cell": {"a": 4.514, "c": 8.339}, "sites": [["Nb", "1a", 0, 0, 0], ["Nb", "2d", "1/3", "2/3", 0.439], ["W", "2d", "1/3", "2/3", 0.7817], ["Mo", "2c", 0, 0, 0.3331], ["Mo", "2d", "1/3", "2/3", 0.1105]], "relaxed_in": "r²SCAN", "starting_structure": "a calculated one from the Alexandria database"}, "values": {"unscreened_plasma_energy_of_free_electrons_eV": 6.8, "least_unscreened_plasma_energy_over_polarisations_eV": 6.37, "polarisation_of_plasmon_and_onset": "none, as they are those of the mean ε", "lowest_plasmon_eV": 10.94, "interband_onset_eV": null, "reflectance_percent": {"450 nm": 59, "550 nm": 57, "633 nm": 61, "650 nm": 61}, "permittivity_at_633_nm": {"ε1": -3.4, "ε2": 27}, "interband_ε2": {"0.5 eV": 87, "0.75 eV": 46, "1 eV": 38, "1.25 eV": 35, "1.5 eV": 33, "2 eV": 26, "3 eV": 21, "5 eV": 24}, "plasmonic_quality_−ε1/ε2_at_633_nm": 0.13, "colour_CIELAB": {"L*": 81, "a*": 3, "b*": -1, "C*": 3}, "sunlight_absorbed_by_an_opaque_piece_percent": 34, "daylight_through_a_10_nm_film_percent": 17, "width_of_hyperbolic_range_eV": 0.0, "absorption_of_a_small_sphere_in_water_um2_per_um3": {"400 to 700 nm": 11, "700 to 1350 nm": 3.8}, "mean_interband_ε2_from_800_to_2500_nm": 43}, "ground_state": {"method": "r²SCAN", "program": "dft", "energy_above_hull_meV_per_atom": 9, "magnetic_order": "none"}, "notes_on_the_results": {"notes": ["The free electrons' plasma energy is 6.80 eV (7.0 across c and 6.4 along c). The mean ε₁ first rises through zero at 2.28 eV, but with an ε₂ of 24 that is too damped to count as a plasmon. The lowest zero that is sharp, or has little loss, is the plasmon at 10.94 eV.", "Up to 8 eV, the mean ε₂ of the transitions between bands has a local peak of 24 at 4.9 eV. It is already over 1 at 0.3 eV, the lowest energy that is looked at, so no onset is given. A clear window, in which it stays under 1 just above the plasmon, is looked for only where the plasmon lies under 5 eV.", "The absorption of a small sphere of it in water has no strong, clear peak between 0.5 and 5 eV, but rises to 22 μm² per μm³ by 5 eV. The sphere's plasmon needs ε₁ near −3.5 and a small ε₂.", "From 4.36 eV to 4.53 eV, ε₁ is negative for one polarisation and positive for another, and that is the widest of several such stretches. But to count as hyperbolic it has to be larger in size than ε₂ in both, and no such range is 0.05 eV wide. Within that stretch it comes nearest at 4.41 eV, where ε is 0.73 + 22i across c and −0.77 + 22i along c."]}, "run_times": {"this_property": ["r²SCAN single point with independent-particle optics (9 atoms, 450 k-points, 153 bands, k·p interpolation between the k-points): 2.4 min on 4 vCPUs (AMD EPYC)."]}}